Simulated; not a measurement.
{"formula": "Sb4O6I", "space_group": "C2/m", "property": "Mössbauer parameters", "of": {"nucleus": "121Sb"}, "method": {"name": "r²SCAN+rVV10", "program": "dft", "known_error": "In our tests its isomer shifts missed 16 measured ones by 0.5 mm/s on average, and its quadrupole couplings missed 83 measured ones of various elements, three of them Sb's, by 10% in the median."}, "notes": ["The parameters are for atoms at rest. Velocities are for the γ ray of 37.13 keV. The coupling is eQVzz, for the ground level's tabulated quadrupole moment Q of −543 mb (Stone, IAEA, INDC(NDS)-0833, 2021). A site's number counts its element's sites in the structure's order.", "The isomer shift is against InSb, from the density at the nucleus by a straight line that is fitted to the measured shifts of 16 sites. In our tests that line put InSb itself at +0.47 mm/s, and not at zero. How well it ranks similar crystals hasn't been tested.", "Spin–orbit coupling is left out, which can move the gradients at and beside Sb and I. In our tests it moved some heavy elements' by next to nothing, and Bi's in Bi₂Se₃ by over half."], "caution": "The crystal's structure or ground state is in some doubt; see the notes after the results.", "values": {"sites": {"Sb1": {"isomer_shift_mm_per_s": -3.13, "quadrupole_coupling_mm_per_s": 15.0, "Vzz_1e21_V_per_m2": -34.2, "asymmetry": 0.12, "Vzz_axis": "at 53° to its shortest bond (to O)"}, "Sb2": {"isomer_shift_mm_per_s": -0.45, "quadrupole_coupling_mm_per_s": 9.51, "Vzz_1e21_V_per_m2": -21.7, "asymmetry": 0.72, "Vzz_axis": "at 56° to its shortest bond (to O)"}, "Sb3": {"isomer_shift_mm_per_s": -4.43, "quadrupole_coupling_mm_per_s": 16.21, "Vzz_1e21_V_per_m2": -37.0, "asymmetry": 0.15, "Vzz_axis": "at 40° to its shortest bond (to O)"}, "Sb4": {"isomer_shift_mm_per_s": -3.35, "quadrupole_coupling_mm_per_s": 13.68, "Vzz_1e21_V_per_m2": -31.2, "asymmetry": 0.4, "Vzz_axis": "at 51° to its shortest bond (to O)"}}, "mean_isomer_shift_mm_per_s": -2.84}, "structure": {"cell": {"a": 18.784, "b": 4.077, "c": 11.167, "beta": 109.09}, "sites": [["Sb", "4i", 0.0105, 0, 0.2333], ["Sb", "4i", 0.1892, 0, 0.8225], ["Sb", "4i", 0.2321, 0, 0.3409], ["Sb", "4i", 0.418, 0, 0.5164], ["O", "4i", 0.0737, 0, 0.4185], ["O", "4i", 0.083, 0, 0.7208], ["O", "4i", 0.2289, 0, 0.6773], ["O", "4i", 0.2974, 0, 0.2215], ["O", "4i", 0.3109, 0, 0.5091], ["O", "4i", 0.4681, 0, 0.7067], ["I", "4i", 0.3669, 0, 0.977]], "relaxed_in": "r²SCAN+rVV10", "starting_structure": "a calculated one from the Materials Project"}, "ground_state": {"method": "r²SCAN+rVV10", "program": "dft", "energy_above_hull_meV_per_atom": 97, "magnetic_order": "none"}, "notes_on_the_results": {"notes": ["By Löwdin's projections, Sb1's valence shell holds 1.68 s and 1.95 p electrons, of which the p orbital along the axis of Vzz holds 0.87 electrons, and the two across it 0.54 each on average; Sb3's valence shell holds 1.71 s and 1.87 p electrons, of which the p orbital along the axis of Vzz holds 0.85 electrons, and the two across it 0.51 each on average; Sb4's valence shell holds 1.66 s and 1.92 p electrons, of which the p orbital along the axis of Vzz holds 0.82 electrons, and the two across it 0.55 each on average. These counts move charge from anions to cations, so they compare only between sites with like neighbours, and to about 0.03 electron. In our tests such counts followed large changes of a gradient, but not always those of about 10%. In a few test crystals an s electron was worth about −19 mm/s of shift, and a p electron +1.", "The remaining notes are on the crystal's structure and ground state.", "The crystal's relaxation moved far from the starting structure.", "The ground state's Fermi level lies about 0.3 eV below a gap of about 2.9 eV, with 2 holes between them for every 22 atoms."]}, "run_times": {"this_property": ["r²SCAN+rVV10 single point with electric field gradients, 2 runs (22 atoms): 33 s (240 k-points) and 57 s (480 k-points) on 16 vCPUs (AMD EPYC).", "r²SCAN+rVV10 single point (22 atoms, 240 k-points): 44 s on 16 vCPUs (AMD EPYC).", "Together these used 36 vCPU-minutes."]}}